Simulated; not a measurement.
{"formula": "Li3PrSe3", "space_group": "R-3", "property": "electric field gradients and quadrupole couplings", "method": {"name": "r²SCAN", "program": "our DFT code", "known_error": "In our tests on 74 crystals, 83 quadrupole couplings of various elements lay typically 10% from the measured ones, and within 25% four times in five, though small ones can be far off."}, "notes": ["The gradients are for atoms at rest. Vzz is the tensor's principal value of largest size. A coupling is the size of eQVzz/h, for the isotope's tabulated quadrupole moment Q (Stone, IAEA, INDC(NDS)-0833, 2021).", "Any hyperfine field from the 4f moments of Pr is left out.", "The remaining notes are on the crystal's structure and ground state.", "Pr is calculated as trivalent, with its 4f electrons held in the core, so their moment and levels are left out. Its PAW file is pslibrary's, regenerated with an added f projector that was set by agreement with VASP.", "The gap in r²SCAN is usually too narrow, but the 4f levels that are left out, above all Pr's and Tb's, can really lie inside a wide gap, and make the real one narrower still."], "values": {"sites": {"Li": {"Vzz_1e21_V_per_m2": -0.028, "asymmetry": 0.35, "Vzz_axis": "at 30° to its shortest bond (to Se)", "isotope": "7Li", "quadrupole_coupling_size_MHz": 0.027, "highest_NQR_line_MHz": 0.014}, "Pr": {"Vzz_1e21_V_per_m2": null}, "Se": {"Vzz_1e21_V_per_m2": 3.34, "asymmetry": 0.29}}}, "structure": {"cell": {"a": 7.431, "c": 20.785}, "sites": [["Li", "18f", 0.0085, 0.3111, 0.1228], ["Pr", "6c", 0, 0, 0.3338], ["Se", "18f", 0.0034, 0.3588, 0.9144]], "relaxed_in": "r²SCAN", "starting_structure": "a calculated one from the Alexandria database"}, "ground_state": {"method": "r²SCAN", "program": "our DFT code", "energy_above_hull_meV_per_atom": 19, "magnetic_order_without_4f_moments": "none"}, "notes_on_the_results": {"notes": ["In 10²¹ V/m², Vzz comes out as −2.5 (asymmetry 0.00) at Pr. That isn't given as a value, since the 4f electrons are frozen as a round shell, which leaves out their own gradient."]}, "run_times": {"this_property": ["Our DFT code, r²SCAN single point with electric field gradients (14 atoms, 5×5×5 k-mesh): 7 s on 4 vCPUs (AMD EPYC)."]}}